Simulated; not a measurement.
{"formula": "TcClF3", "space_group": "Cmmm", "property": "band gap", "method": {"name": "HSE06, without phonons or spin–orbit coupling", "program": "dft", "known_error": "In our one test on a magnet of a 4d or 5d metal HSE06's gap was about 2 eV wider than the measured one, and in 44 magnetic insulators of 3d metals it missed by 0.7 eV on average."}, "notes": ["HSE06's band edges were sought on its k-mesh, at points where the ground state's bands lie at or near their edges, and where its own levels pointed to a narrower gap. So a place that symmetry doesn't fix is usually taken from those bands, and is only rough.", "Excitations within a partly filled d shell can absorb light far below this gap.", "Coordinates of k are in the reciprocal axes of the conventional cell.", "The remaining notes are on the crystal's structure and ground state.", "r²SCAN+rVV10 can choose the wrong magnetic order, or give one to a crystal that really has none."], "structure": {"cell": {"a": 7.287, "b": 7.357, "c": 6.018}, "sites": [["Tc", "4k", 0, 0, 0.2331], ["Cl", "4g", 0.2506, 0, 0], ["F", "4h", 0.1702, 0, 0.5], ["F", "8n", 0, 0.2561, 0.2504]], "relaxed_in": "r²SCAN+rVV10", "starting_structure": "a calculated one from the Alexandria database"}, "values": {"band_gap_eV": 2.87, "gap_type": "indirect, but nearly direct", "valence_top_at": "zone-boundary point k = (0, 1, 0.5)", "conduction_bottom_at": "near k = (0.39, 0.01, 0.5)", "least_direct_gap_eV": 2.9, "least_direct_gap_at": "near k = (0.39, 0.01, 0.5)"}, "ground_state": {"method": "r²SCAN+rVV10", "program": "dft", "energy_above_hull_meV_per_atom": 96, "band_gap_eV": 1.42, "magnetic_order": "antiferromagnetic"}, "notes_on_the_results": {"notes": ["The remaining notes are on the crystal's structure and ground state.", "The crystal's relaxation began in space group C2/m with 10 atoms in the primitive cell, and ended within 0.03 Å of the higher symmetry of space group Cmmm."]}, "run_times": {"this_property": ["HSE06 single point with band energies (10 atoms, 48 k-points, bands at 4 k-points, spin-polarised): 41 s on 16 vCPUs (Intel Xeon)."]}}